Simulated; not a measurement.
{"formula": "La4In2O", "space_group": "I4/mmm", "property": "optical response and colour of a metal", "method": {"name": "r²SCAN", "program": "dft", "known_error": "In our tests on 21 metals, its reflectance near 633 nm missed the measured one by 4 percentage points in the median, but by 19 to 28 in copper, TiN and AuAl₂, and in an earlier test by 38 in VN."}, "notes": ["The spectrum is that of independent particles, without local fields or spin–orbit coupling. The free electrons' damping isn't calculated, but taken as 0.1 eV. The transitions between bands are smeared by 0.1 eV, and their lifetimes, which would smooth peaks and dips, are left out.", "A reflectance is a flat surface's at normal incidence, and the colour is that of its mirror reflection in daylight. They and ε are means over polarisations. The film is free-standing and has that mean ε, and the sunlight is AM1.5G. The sphere is far smaller than the wavelength, and a value for a range is a mean over photon energy.", "r²SCAN misplaces the f levels of La, so the transitions from or to them are unreliable.", "The lowest plasmon is taken as the first energy at which ε₁ rises through zero with an ε₂ under 2, or under 5 if that zero is sharp. The strongest peak of energy loss can lie far higher. Over 8 eV ε₁ often grazes zero, so the plasmon can be many eV wide, and another zero could have counted. Its energy hasn't been tested against measurement."], "structure": {"cell": {"a": 4.925, "c": 17.488}, "sites": [["La", "4c", 0, 0.5, 0], ["La", "4e", 0, 0, 0.1757], ["In", "4e", 0, 0, 0.3627], ["O", "2a", 0, 0, 0]], "relaxed_in": "r²SCAN", "starting_structure": "a calculated one from the Alexandria database"}, "values": {"unscreened_plasma_energy_of_free_electrons_eV": 1.59, "least_unscreened_plasma_energy_over_polarisations_eV": 1.5, "polarisation_of_plasmon_and_onset": "along c", "lowest_plasmon_eV": 10.87, "interband_onset_eV": null, "reflectance_percent": {"450 nm": 47, "550 nm": 47, "633 nm": 50, "650 nm": 51}, "permittivity_at_633_nm": {"ε1": -0.78, "ε2": 15}, "interband_ε2": {"0.5 eV": 46, "0.75 eV": 46, "1 eV": 26, "1.25 eV": 23, "1.5 eV": 19, "2 eV": 15, "3 eV": 7.9, "5 eV": 7.6}, "plasmonic_quality_−ε1/ε2_at_633_nm": 0.05, "colour_CIELAB": {"L*": 75, "a*": 3, "b*": 2, "C*": 3}, "sunlight_absorbed_by_an_opaque_piece_percent": 48, "daylight_through_a_10_nm_film_percent": 34, "width_of_hyperbolic_range_eV": 0.0, "absorption_of_a_small_sphere_in_water_um2_per_um3": {"400 to 700 nm": 24, "700 to 1350 nm": 6.9}, "mean_interband_ε2_from_800_to_2500_nm": 31}, "ground_state": {"method": "r²SCAN", "program": "dft", "energy_above_hull_meV_per_atom": 82, "magnetic_order": "none"}, "notes_on_the_results": {"notes": ["The free electrons' plasma energy is 1.59 eV (1.5 across c and 1.8 along c). The plasmon is given for light polarised along c, where the crystal conducts best. That polarisation's ε₁ first rises through zero at 0.17 eV, but with an ε₂ of 129 that is too damped to count as a plasmon. The lowest zero that is sharp, or has little loss, is the plasmon at 10.87 eV.", "Up to 8 eV, the mean ε₂ of the transitions between bands has a local peak of 7.5 at 5.1 eV. For light polarised along c, the ε₂ of the transitions between bands is already over 1 at 0.3 eV, the lowest energy that is looked at, so no onset is given. A clear window, in which it stays under 1 just above the plasmon, is looked for only where the plasmon lies under 5 eV.", "At 633 nm, by axis, ε is −1.9 + 13i across c and 1.5 + 20i along c. Depending on the polarisation, it reflects 49% across c and 52% along c, a contrast of 3 points.", "Between 0.5 and 5 eV, a small sphere of it in water absorbs with its most prominent peak at 4.24 eV, where its cross-section for each volume is 65 μm² per μm³ and ε is −0.68 + 5.1i for the polarisation that absorbs most. The sphere's plasmon needs ε₁ near −3.5 and a small ε₂.", "From 1.33 eV to 2.03 eV, ε₁ is negative for one polarisation and positive for another, and that is the widest of several such stretches. But to count as hyperbolic it has to be larger in size than ε₂ in both, and no such range is 0.05 eV wide. Within that stretch it comes nearest at 1.72 eV, where ε is −4.0 + 15i across c and 7.6 + 16i along c."]}, "run_times": {"this_property": ["r²SCAN single point with independent-particle optics (7 atoms, 392 k-points, 106 empty bands): 35 min on 4 vCPUs (AMD EPYC)."]}}